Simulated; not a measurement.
{"formula": "Eu2ScNbO7", "space_group": "Imma", "property": "Mössbauer parameters", "of": {"nucleus": "151Eu"}, "method": {"name": "r²SCAN", "program": "dft", "known_error": "In our tests its isomer shifts missed 26 measured ones by 1.3 mm/s on average, of a range of 14."}, "notes": ["The parameters are for atoms at rest. Velocities are for the γ ray of 21.54 keV. The coupling is eQVzz, for the ground level's tabulated quadrupole moment Q of +903 mb (Stone, IAEA, INDC(NDS)-0833, 2021). A site's number counts its element's sites in the structure's order.", "The isomer shift is against EuF₃, from the density at the nucleus by a straight line that is fitted to the measured shifts of 26 sites. It spreads the shifts of Eu(II) about half as widely again as they are measured. For Eu(III) it has held only in oxides and a fluoride. Beside Cl and Br, r²SCAN left that ion partly divalent, and its shift 4 mm/s too low. We haven't compared this nucleus's calculated couplings with measured ones.", "Spin–orbit coupling is left out, which can move the gradients at and beside Eu. In our tests it moved some heavy elements' by next to nothing, and Bi's in Bi₂Se₃ by over half.", "The gradients are those of the magnetic state, whose order, uneven filling of the orbitals or slight distortion can give a site a gradient or an asymmetry that the structure's symmetry forbids.", "The remaining notes are on the crystal's structure and ground state.", "r²SCAN puts Eu's filled 4f levels too high, which narrows the gap of a compound of divalent Eu or closes it, and its volume can be 5% too small. It also binds trivalent Eu too weakly, by about 0.6 eV for each Eu atom beyond its usual error, in our test against measurement.", "Beside the open 4f shell of trivalent Ce, Eu or Yb, the gap in r²SCAN usually opens at the 4f levels, and was 4 to 8 times too narrow in our tests on five oxides.", "r²SCAN can choose the wrong magnetic order, or give one to a crystal that really has none."], "caution": "The crystal's structure or ground state is in some doubt; see the notes after the results.", "values": {"sites": {"Eu1": {"isomer_shift_mm_per_s": 0.0, "quadrupole_coupling_mm_per_s": null}, "Eu2": {"isomer_shift_mm_per_s": 0.2, "quadrupole_coupling_mm_per_s": null}}, "mean_isomer_shift_mm_per_s": 0.1}, "structure": {"cell": {"a": 7.321, "b": 7.473, "c": 10.441}, "sites": [["Eu", "4a", 0, 0, 0], ["Eu", "4c", 0.25, 0.25, 0.25], ["Sc", "4d", 0.25, 0.25, 0.75], ["Nb", "4b", 0, 0, 0.5], ["O", "4e", 0, 0.25, 0.1295], ["O", "4e", 0, 0.25, 0.4325], ["O", "4e", 0, 0.25, 0.8487], ["O", "16j", 0.199, 0.0338, 0.625]], "relaxed_in": "r²SCAN", "starting_structure": "a calculated one from the Alexandria database"}, "ground_state": {"method": "r²SCAN", "program": "dft", "energy_above_hull_meV_per_atom": 7, "magnetic_order": "ferromagnetic"}, "notes_on_the_results": {"notes": ["At Eu1 the calculation gives a quadrupole coupling eQVzz of −20.92 mm/s, from Vzz = −16.6 towards a neighbouring O and η = 0.66, with Vzz in 10²¹ V/m².", "At Eu2 the calculation gives a quadrupole coupling eQVzz of −25.34 mm/s, from Vzz = −20.2 towards a neighbouring O and η = 0.64, with Vzz in 10²¹ V/m².", "No quadrupole coupling is given as a value, since the f shell isn't half full, and this calculation can't be relied on for which of its orbitals are filled.", "No hyperfine field is given, since in our tests at Eu and Gd its contact part was 3 to 8 times the whole measured field.", "The remaining notes are on the crystal's structure and ground state.", "Its Eu has a moment of about 6 μB, which marks it as trivalent, or nearly so. The real trivalent ion has no moment in its ground state, since its orbital moment, which is left out here, cancels its spin. r²SCAN also puts its one empty majority-spin 4f level at or just above the Fermi level, which closes any real gap or makes it far too narrow."]}, "run_times": {"this_property": ["r²SCAN single point with electric field gradients (22 atoms, 160 k-points, spin-polarised): 32 s on 16 vCPUs (AMD EPYC)."]}}